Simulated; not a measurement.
{"formula": "InZr3S6", "space_group": "P2_1/m", "property": "Bader charges", "method": {"name": "r²SCAN, with Bader's analysis of the density", "program": "our DFT code", "known_error": "In our tests on over 100 crystals, our DFT code's and VASP's mean charges of an element differed by 0.01 e in the median, and by about 0.3 e at most, in perchlorates, where our DFT code's match a calculation with all the electrons."}, "notes": ["Sites are numbered by element in the order of the structure's list, and are given only where an element's atoms differ by 0.05 e or more.", "A Bader charge is not an oxidation state: in a salt it's usually smaller, and in an alloy it also counts how the atoms share the space.", "Our own script averages the atoms' charges, and gives any maximum of the density on a bond between two like atoms of a non-metal or metalloid to those atoms.", "Electrons between the atoms, as in an electride, count as an atom's unless the density has a maximum there."], "caution": "The crystal's structure or ground state is in some doubt; see the notes after the results.", "structure": {"cell": {"a": 11.083, "b": 3.692, "c": 11.107, "beta": 107.79}, "sites": [["In", "2e", 0.0513, 0.25, 0.1844], ["Zr", "2e", 0.1475, 0.25, 0.5867], ["Zr", "2e", 0.4586, 0.25, 0.3478], ["Zr", "2e", 0.6699, 0.25, 0.9925], ["S", "2e", 0.1693, 0.25, 0.9813], ["S", "2e", 0.3739, 0.25, 0.543], ["S", "2e", 0.4991, 0.25, 0.123], ["S", "2e", 0.6952, 0.25, 0.7561], ["S", "2e", 0.7986, 0.25, 0.2507], ["S", "2e", 0.9172, 0.25, 0.5857]], "relaxed_in": "r²SCAN", "starting_structure": "a calculated one from the Alexandria database"}, "values": {"mean_charges_e": {"In": 0.81, "Zr": 2.1, "S": -1.18}, "charges_of_unlike_sites_e": {"Zr1": 2.1, "Zr2": 2.05, "Zr3": 2.14, "S1": -1.11, "S2": -1.3, "S3": -1.21, "S4": -1.16, "S5": -1.14, "S6": -1.19}, "mean_basin_volumes_Å3": {"In": 23.5, "Zr": 13.1, "S": 25.6}}, "ground_state": {"method": "r²SCAN", "program": "our DFT code", "energy_above_hull_meV_per_atom": 76, "magnetic_order": "antiferromagnetic", "kind_of_order_is_decided_in_this_method": false}, "notes_on_the_results": {"notes": ["The remaining notes are on the crystal's structure and ground state.", "The magnetic order is undecided, since the lowest states are too close to rank with confidence. DFT often gives a metal weak moments that the real one lacks, so this one's may not be real."]}, "run_times": {"this_property": ["Our DFT code, r²SCAN single point with Bader charges (40 atoms, 110 k-points, spin-polarised): 3.2 min on 16 vCPUs (AMD EPYC)."]}}